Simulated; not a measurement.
{"formula": "BaAl2Se4", "space_group": "Cccm", "property": "dielectric response", "method": {"name": "r²SCAN perturbation theory for the field, and r²SCAN+rVV10 finite displacements for the vibrations, at 0 K", "program": "dft", "known_error": "In our tests against measurements, in r²SCAN, electronic permittivities of main-group and closed-shell compounds were typically 4% too high (65 crystals), and static ones under 20 were 4% off (85, mostly measured at room temperature)."}, "notes": ["The indices and the reflectance, at normal incidence, hold well below the gap and above the vibrations, and the polarisability is by Clausius and Mossotti's relation. A single permittivity is a mean over directions, and the single index and the reflectance follow from the mean electronic permittivity. The principal indices are listed lowest first, and the birefringence is their spread.", "Tensors have x along a and y in the plane of a and b, and a Born tensor is that of the atom at its site's listed position, with a row for each direction of the field. An element's sites are numbered in the structure's order.", "The listed frequencies are harmonic, at Γ and transverse, with each degenerate set given once. Stability away from Γ wasn't calculated.", "The remaining notes are on the crystal's structure and ground state.", "The gap in r²SCAN+rVV10 is typically 20 to 30% too narrow, by our tests."], "structure": {"cell": {"a": 6.192, "b": 11.353, "c": 11.385}, "sites": [["Ba", "4a", 0, 0, 0.25], ["Al", "8l", 0.0007, 0.2568, 0], ["Se", "8k", 0.25, 0.25, 0.1612], ["Se", "8l", 0.2404, 0.911, 0]], "relaxed_in": "r²SCAN+rVV10", "starting_structure": "a calculated one from the Materials Project"}, "values": {"static_permittivity": 8.03, "electronic_permittivity": 4.78, "ionic_permittivity": 3.26, "refractive_index": 2.19, "principal_refractive_indices": [2.144, 2.147, 2.265], "birefringence": 0.121, "reflectance_below_the_gap": 0.139, "electronic_polarisability_Å3_per_formula_unit": 26.6, "static_permittivity_tensor": [[8.98, 0, 0], [0, 7.68, 0], [0, 0, 7.44]], "electronic_permittivity_tensor": [[5.13, 0, 0], [0, 4.59, 0], [0, 0, 4.61]], "born_charges_e": [{"site": "Ba", "mean": 2.66, "tensor": [[1.95, 0, 0], [0, 2.99, 0], [0, 0, 3.02]]}, {"site": "Al", "mean": 2.31, "tensor": [[3.24, -0.27, 0], [-0.01, 1.86, 0], [0, 0, 1.84]]}, {"site": "Se1", "mean": -1.82, "tensor": [[-2.11, -0.32, 0], [-0.32, -1.43, 0], [0, 0, -1.92]]}, {"site": "Se2", "mean": -1.82, "tensor": [[-2.1, 0.27, 0], [0.23, -1.93, 0], [0, 0, -1.43]]}], "infrared_active_frequencies_cm-1": [51, 55, 65, 92, 95, 130, 131, 134, 181, 186, 327, 327, 369, 374, 375], "permittivity_that_each_adds": [0.03, 0.03, 0.47, 0.54, 0.44, 0.05, 0.21, 0.29, 0.0, 0.02, 0.61, 0.05, 0.21, 0.17, 0.13], "other_optical_frequencies_cm-1": [32, 56, 74, 84, 90, 103, 104, 108, 121, 122, 123, 125, 135, 175, 176, 214, 214, 296, 297, 297, 298, 396, 429, 437], "highest_polar_longitudinal_frequency_cm-1": 410}, "ground_state": {"method": "r²SCAN+rVV10", "program": "dft", "energy_above_hull_meV_per_atom": 0, "magnetic_order": "none"}, "notes_on_the_results": {"notes": ["Of the 3.26 that the ions add to the mean permittivity, 0.61 comes from the vibration at 327 cm⁻¹ (kinetic energy 84% Al and 16% Se), 0.54 from that at 92 cm⁻¹ (60% Ba and 34% Se) and 0.47 from that at 65 cm⁻¹ (58% Ba and 34% Se). The polar vibrations' mean frequency, weighted by what each adds and taken over inverse squares, is 109 cm⁻¹. That leaves out those under 65 cm⁻¹, which together add only 0.06.", "The lowest optical vibration's kinetic energy is 71% Ba and 29% Se, and the highest one's 91% Al.", "The structure's symmetry forbids piezoelectricity."]}, "run_times": {"this_property": ["r²SCAN+rVV10 finite-difference Γ-point phonons with their ground state (14 atoms, 24 k-points): 2.3 min on 4 vCPUs (AMD EPYC 9R45).", "r²SCAN DFPT permittivity and Born charges with their ground state (14 atoms, 24 k-points, further k-points of its own for the field's response): 32 s on 4 vCPUs (Intel Xeon 6975P-C).", "Together these used 11 vCPU-minutes."]}}